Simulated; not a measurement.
{"fragment": "AlH(CH3)2", "formula": "AlC2H7", "covered_by": "dmap*, 4 in the cell, or 2.2 a nm²", "abbreviations": {"dmap": "1-dimethylamino-2-propoxide, C5H12NO"}, "face": "θ-CuAl₂(001)", "about": "Part of a network of reactions for the thermal atomic layer deposition of CuAl2 on itself. The slab was cut from the crystal at rev-vdW-DF2's lattice (a = 6.044, c = 4.870 Å), and is 7.1 Å thick, with its lowest 55% of atoms held and Al outermost. In rev-vdW-DF2 it had the lowest surface energy of 29 endings of 9 low-index faces that aren't polar, each in its smallest cell, at chemical potentials midway between those of the film's equilibria with its two neighbouring solids. In rev-vdW-DF2's tests of this slab with Cl, CO and an adatom, a finer k-mesh than the energies' moved an energy of adsorption by up to 0.07 eV (5.8%), a wider cell (where the site was the same) by 0.02 eV (1.8%), and more held layers by 0.10 eV (8.0%), where the percentages are of those energies' mean size. The film is taken to be this form of the crystal, though it may grow in another, or be amorphous.", "method": "Plane-wave PAW DFT in our DFT code. rev-vdW-DF2 made the structures and vibrations, from starts that learned potentials proposed, and r²SCAN+rVV10, optB88-vdW and RPBE are single points on those structures. optB88-vdW is close kin to rev-vdW-DF2, so their agreement shows little. RPBE has no dispersion, so it binds large fragments too weakly, to the slab and to each other. A star marks what is adsorbed. Energies are electronic, with no zero-point energy unless they say so. PET-MAD ran with D3 dispersion. The slab is Al80Cu30, with its lowest 60 atoms held, in a cell of 1.83 nm² by 27.5 Å, with a dipole correction. Its k-mesh is 2×2 shifted for structures and 3×3 for energies, which are extrapolated from a Gaussian smearing of 0.2 eV. Each energy had a search for lower electronic states. rev-vdW-DF2's also tested for a magnet, and the other methods have spin only where it found one. In a bond or a structure the slab's atoms are marked (s) and the layer's (l), and z is from the slab's highest atom under the layer alone. Atoms count as bonded within 1.22 times the sum of their covalent radii plus 0.1 Å, and hollows of different stacking aren't told apart. Wavenumbers are with the slab held still, so by the reduced mass the stretch of a bond to one of its atoms is too low, by up to about half where that atom is much the lighter. The layer is held still too, so the stretch of a heavy atom's bond to one of its light atoms can be several times too low. The layer's copies are spectators, and whatever the equation names is added to them. Every structure has that same count, which stay whole on the slab but are arranged anew, and its energy is taken against the layer alone, as its own search arranged it, which needn't be the lowest way. What is added can squeeze the spectators into the rest of a small cell, which can cost more than on a wide face at this coverage. Only a metal atom that is added, bare or in a complex, may bond to spectators, and not if one of its ligands is their like. Any other bond to one counts as another species, and so as another step. Whether such a layer would form, or last at a process's temperature, isn't tested here.", "the_layer_alone_in_rev-vdW-DF2": {"copies_by_their_bonds": {"N to 1 Al; O to 2 Al": 2, "O to 2 Al": 1, "N to 1 Al; O to 1 Al": 1}, "it_rebuilds_the_face": "It moves atoms of the slab by up to about 0.8 Å."}, "known_errors": ["Against 9 binding energies of H, O and small molecules on Ru, Rh and Ir, derived from measurements, the mean absolute error was 0.33 eV (29% of the mean size) in rev-vdW-DF2, 0.49 (43%) in r²SCAN+rVV10, 0.33 (29%) in optB88-vdW and 0.29 (25%) in RPBE. In rev-vdW-DF2, all of them were too strong. RPBE's error is mostly that of NH₃ and two alkanes, which it binds too weakly or not at all. In rev-vdW-DF2, 7 differences between them of over 0.2 eV (0.61 on average) were 25% off, and 100% had the right sign. So rev-vdW-DF2 missed our pass mark (0.2 eV and 25%, with differences under 50% off and 85% right in sign). Trends between faces are barely tested. No measured case had a halogen, a precursor or a large ligand, or was on Mo or a compound.", "In all 26 whole reactions that were checked against tabulated enthalpies (of metal halides, carbonyls and RuO₄), all four methods put the way from the gaseous precursor to the film too far uphill, by a mean 1.6 to 1.9 eV a molecule (47% to 57% of the mean size). Their spread doesn't show this error, and how it's shared among the steps is unknown.", "That check is of clean faces. Among spectators only two values were checked, water's binding among O on Ru and CO's barrier to burning among O on Rh (with 0.44 of a layer, against the measured 0.5), and the mean absolute error was 0.18 eV (20% of the mean size) in rev-vdW-DF2, 0.33 (37%) in r²SCAN+rVV10, 0.18 (21%) in optB88-vdW and 0.27 (30%) in RPBE. These are too few for a pass.", "A lower arrangement may exist. A fragment that is no step's reactant has seldom had such a start.", "Of 161 random states and tops on covered faces, a search twice as long from another seed found one lower by over 0.1 eV for 29 (18%), by 1.12 eV at most, and only a higher one for 25. It found one for 1 of the 2 that had none.", "In 14 random cases with no spin in the narrower cells, VASP's r²SCAN+rVV10 gave the saddles' heights over their two ends within 0.008 eV of this program's on average (1.0% of their mean size), and 0.04 eV at worst."], "search": "The learned potential PET-MAD relaxed 112 starts, and then 144 changes to the lowest. The starts brought the free molecule down onto the layer or into a hole in it, or took its poses from the clean face, so a lower form may lie behind a barrier. Some were set aside, as it broke up (2 starts). Another learned potential relaxed the lowest again. DFT relaxed 5 of the proposed structures.", "reaction": "AlH(CH3)2(g) → AlH(CH3)2*", "its_energy_eV": {"covered": {"rev-vdW-DF2": -1.36, "r²SCAN+rVV10": -1.48, "optB88-vdW": -1.51, "RPBE": -0.49, "range": "1.02 eV, 84% of their mean size (0.15 eV without RPBE)", "signs": "agree"}, "clean": {"rev-vdW-DF2": -1.53, "r²SCAN+rVV10": -1.71, "optB88-vdW": -1.57, "RPBE": -0.97}}, "rise_from_the_clean_face_eV": {"rev-vdW-DF2": 0.18, "r²SCAN+rVV10": 0.23, "optB88-vdW": 0.05, "RPBE": 0.48, "range": "0.43 eV, 183% of their mean size (0.18 eV without RPBE)", "signs": "agree"}, "entrance": "PET-MAD pressed the molecule through the layer onto the slab and lifted it off in several ways, and DFT relaxed only the highest point of the lowest one or two, with the height of its centre held and springs that keep its bonds from stretching far, which can raise it. A point whose layer then moved by over 0.8 Å is passed over, so the easiest way in may be lower. It lay 6.9 Å from the slab, and at -0.07 eV against the free molecule in rev-vdW-DF2. So no clear barrier over the gas was seen, but the potential may hide one further in. The layer moved by up to 0.6 Å in that relaxation, so a point further in may lie higher.", "in_rev-vdW-DF2": {"bonded": "Al to 1 Al; H to 1 Al; Al to a spectator's O", "bonded_on_the_clean_face": "Al to 3 Al; H to 1 Al", "bonds_to_the_slab_Å": {"Al1–Al(s)": [3.17], "H10–Al(s)": [1.75]}, "own_bonds_Å": {"Al1–C2": 1.99, "Al1–C6": 1.98, "Al1–H10": 1.7}, "bader_charge_e": -0.06, "bader_charges_e": {"Al1": 2.33, "C2": -0.69, "C6": -0.68}, "work_function_eV": {"the_layer_alone": 2.15, "with_it": 2.53}, "wavenumbers_cm-1": "63 120 130 156 163 184 210 227 307 507 558 572 634 654 667 696 907 1166 1172 1395 1399 1410 1411 1678 2895 2920 2962 2964 2974 3001", "to_the_nearest_spectators_Å": ["Al1–O(l) 1.87", "H7–H(l) 2.36", "H8–H(l) 2.37"], "structure_Å": "Al1 0.00 0.00 2.66; C2 -1.57 1.17 3.02; H3 -1.70 2.00 2.30; H4 -1.54 1.61 4.03; H5 -2.48 0.55 2.96; C6 0.51 -1.16 4.18; H7 -0.33 -1.83 4.44; H8 1.39 -1.80 4.01; H9 0.71 -0.57 5.09; H10 -0.55 -1.07 1.46; Al(s) -0.26 -1.23 -0.25; O(l) 1.50 0.85 1.93; H(l) -1.23 -3.89 3.73; H(l) 3.68 -1.70 3.42"}, "notes": ["Some of the clean face's values are from a cell of another width.", "AlH(CH3)2* is bound differently on the clean face (Al to 3 Al; H to 1 Al), so the two faces' values are of unlike states."], "run_times": ["a search for a fragment's layers with the learned potential PET-MAD (300 atoms): 11,188 s on 16 vCPUs (AMD EPYC).", "anneals by molecular dynamics, and relaxations with a learned potential, and not DFT (186 atoms): 157 s on one shared H100.", "relaxations with a learned potential, and not DFT, 2 runs (186 to 196 atoms): 2 to 4 s each on one shared H100.", "rev-vdW-DF2 relaxation of a slab in our DFT code, 10 runs (186 to 196 atoms): 199 to 868 s each on 16 vCPUs (AMD EPYC, Intel Xeon).", "rev-vdW-DF2 single point on a slab in our DFT code, with a search for lower electronic states, 5 runs (186 to 196 atoms): 49 to 453 s each on 16 vCPUs (AMD EPYC, Intel Xeon).", "a search for a fragment's poses with the learned potential PET-MAD (120 atoms): 1,030 s on 16 vCPUs (AMD EPYC).", "a search for a fragment's poses among spectators with the learned potential PET-MAD (196 atoms): 4,765 s on 16 vCPUs (Intel Xeon).", "r²SCAN+rVV10 single point on a slab in our DFT code, with a search for lower electronic states, 4 runs (186 to 196 atoms): 234 to 610 s each on 16 vCPUs (AMD EPYC, Intel Xeon).", "optB88-vdW single point on a slab in our DFT code, with a search for lower electronic states, 4 runs (186 to 196 atoms): 106 to 190 s each on 16 vCPUs (AMD EPYC, Intel Xeon).", "RPBE single point on a slab in our DFT code, with a search for lower electronic states, 4 runs (186 to 196 atoms): 84 to 150 s each on 16 vCPUs (AMD EPYC, Intel Xeon).", "rev-vdW-DF2 force constants of an adsorbate by finite differences in our DFT code, 2 runs (196 atoms): 907 to 1,574 s each on 16 vCPUs (AMD EPYC, Intel Xeon).", "rev-vdW-DF2 relaxation with a molecule's height held in our DFT code, with the learned potential PET-MAD choosing the steps, 2 runs (196 atoms): 185 to 367 s each on 16 vCPUs (AMD EPYC).", "a run of our DFT code that needed more memory, 2 runs (186 to 196 atoms): 304 to 639 s each on 16 vCPUs (Intel Xeon).", "rev-vdW-DF2 single point on a slab in our DFT code, with a search for lower electronic states, 2 runs (186 to 196 atoms): 187 to 205 s each on 32 vCPUs (AMD EPYC)."]}